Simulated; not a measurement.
{"fragment": "SiH3Cl", "formula": "SiH3Cl", "covered_by": "Cl*, 14 in the cell, or 10.3 a nm²", "face": "C54-TiSi₂(111)", "about": "Part of a network of reactions for the thermal atomic layer deposition of TiSi2 on itself. The slab was cut from the crystal at rev-vdW-DF2's lattice (a = 4.805, b = 8.267, c = 8.541 Å), and is 6.9 Å thick, with its lowest 42% of atoms held and Si outermost. In rev-vdW-DF2 it had the lowest surface energy of 26 endings of 9 low-index faces that aren't polar, each in its smallest cell, at chemical potentials midway between those of the film's equilibria with its two neighbouring solids. In rev-vdW-DF2's tests of this slab with Cl, CO and an adatom, a finer k-mesh than the energies' moved an energy of adsorption by up to 0.01 eV (1.1%), a wider cell (where the site was the same) by 0.006 eV (0.5%), and more held layers by 0.04 eV (3.5%), where the percentages are of those energies' mean size. The film is taken to be this form of the crystal, though it may grow in another, or be amorphous.", "method": "Plane-wave PAW DFT in our DFT code. rev-vdW-DF2 made the structures and vibrations, from starts that learned potentials proposed, and r²SCAN+rVV10, optB88-vdW and RPBE are single points on those structures. optB88-vdW is close kin to rev-vdW-DF2, so their agreement shows little. RPBE has no dispersion, so it binds large fragments too weakly, to the slab and to each other. A star marks what is adsorbed. Energies are electronic, with no zero-point energy unless they say so. PET-MAD ran with D3 dispersion. The slab is Ti24Si48, with its lowest 30 atoms held, in a cell of 1.36 nm² by 27.5 Å, with a dipole correction. Its k-mesh is 2×2 shifted for structures and 3×3 for energies, which are extrapolated from a Gaussian smearing of 0.2 eV. Each energy had a search for lower electronic states. rev-vdW-DF2's also tested for a magnet, and the other methods have spin only where it found one. In a bond or a structure the slab's atoms are marked (s) and the layer's (l), and z is from the slab's highest atom under the layer alone. Atoms count as bonded within 1.22 times the sum of their covalent radii plus 0.1 Å, and hollows of different stacking aren't told apart. Wavenumbers are with the slab held still, so by the reduced mass the stretch of a bond to one of its atoms is too low, by up to about half where that atom is much the lighter. The layer is held still too, so the stretch of a heavy atom's bond to one of its light atoms can be several times too low. The layer's copies are spectators, and whatever the equation names is added to them. Every structure has that same count, which stay whole on the slab but are arranged anew, and its energy is taken against the layer alone, as its own search arranged it, which needn't be the lowest way. What is added can squeeze the spectators into the rest of a small cell, which can cost more than on a wide face at this coverage. Only a metal atom that is added, bare or in a complex, may bond to spectators, and not if one of its ligands is their like. Any other bond to one counts as another species, and so as another step. Whether such a layer would form, or last at a process's temperature, isn't tested here.", "the_layer_alone_in_rev-vdW-DF2": {"copies_by_their_bonds": {"Cl to 1 Si and 1 Ti": 6, "Cl to 1 Si": 6, "Cl to 1 Si and 2 Ti": 2}, "it_rebuilds_the_face": "It moves atoms of the slab by up to about 1.6 Å."}, "known_errors": ["Against 9 binding energies of H, O and small molecules on Ru, Rh and Ir, derived from measurements, the mean absolute error was 0.33 eV (29% of the mean size) in rev-vdW-DF2, 0.49 (43%) in r²SCAN+rVV10, 0.33 (29%) in optB88-vdW and 0.29 (25%) in RPBE. In rev-vdW-DF2, all of them were too strong. RPBE's error is mostly that of NH₃ and two alkanes, which it binds too weakly or not at all. In rev-vdW-DF2, 7 differences between them of over 0.2 eV (0.61 on average) were 25% off, and 100% had the right sign. So rev-vdW-DF2 missed our pass mark (0.2 eV and 25%, with differences under 50% off and 85% right in sign). Trends between faces are barely tested. No measured case had a halogen, a precursor or a large ligand, or was on Mo or a compound.", "That check is of clean faces. Among spectators only two values were checked, water's binding among O on Ru and CO's barrier to burning among O on Rh (with 0.44 of a layer, against the measured 0.5), and the mean absolute error was 0.18 eV (20% of the mean size) in rev-vdW-DF2, 0.33 (37%) in r²SCAN+rVV10, 0.18 (21%) in optB88-vdW and 0.27 (30%) in RPBE. These are too few for a pass.", "A lower arrangement may exist. A fragment that is no step's reactant has seldom had such a start.", "Of 161 random states and tops on covered faces, a search twice as long from another seed found one lower by over 0.1 eV for 29 (18%), by 1.12 eV at most, and only a higher one for 25. It found one for 1 of the 2 that had none.", "In 14 random cases with no spin in the narrower cells, VASP's r²SCAN+rVV10 gave the saddles' heights over their two ends within 0.008 eV of this program's on average (1.0% of their mean size), and 0.04 eV at worst."], "search": "The learned potential PET-MAD relaxed 56 starts, and then 32 changes to the lowest. The starts brought the free molecule down onto the layer or into a hole in it, or took its poses from the clean face, so a lower form may lie behind a barrier. One more had DFT's state on the clean face, held while the spectators settled. Some were set aside, as one of the slab's atoms left its site (8 starts). Another learned potential relaxed the lowest again. DFT relaxed 5 of the proposed structures.", "reaction": "SiH3Cl(g) → SiH3Cl*", "its_energy_eV": {"covered": {"rev-vdW-DF2": -0.36, "r²SCAN+rVV10": -0.36, "optB88-vdW": -0.48, "RPBE": 0.21, "range": "0.69 eV, 196% of their mean size (0.12 eV without RPBE)", "signs": "differ, but only by RPBE's"}}, "in_rev-vdW-DF2": {"bonded": "it lies clear of the slab", "bonds_to_the_slab_Å": "none, and the nearest contact is 3.47 Å", "own_bonds_Å": {"Si1–H2": 1.49, "Si1–H3": 1.49, "Si1–H4": 1.49, "Si1–Cl5": 2.07}, "bader_charge_e": 0.01, "bader_charges_e": {"Si1": 2.69, "H2": -0.64, "H3": -0.65, "H4": -0.64, "Cl5": -0.75}, "work_function_eV": {"the_layer_alone": 5.29, "with_it": 5.21}, "wavenumbers_cm-1": "23 38 40 53 80 134 516 633 653 913 918 920 2176 2192 2201", "to_the_nearest_spectators_Å": ["H3–Cl(l) 2.90", "Cl5–Cl(l) 3.59", "Cl5–Cl(l) 3.77"], "structure_Å": "Si1 0.00 0.00 3.40; H2 1.19 -0.38 4.20; H3 0.12 -0.54 2.01; H4 -1.26 -0.48 4.02; Cl5 -0.08 2.07 3.26; Cl(l) 0.09 -3.10 0.66; Cl(l) -0.08 1.41 -0.27; Cl(l) 1.48 4.05 0.45"}, "notes": ["So that value says nothing of the layer's effect, and isn't given."], "notes_on_the_results": {"doubts": ["SiH3Cl*, with the layer, moves an atom of the slab by about 1.91 Å, so it doesn't simply lie on the face as that was cut.", "In rev-vdW-DF2 1 of 5 starts of SiH3Cl* didn't stay as they were. The lowest of those moved an atom of the surface by 2.3 Å, 0.66 eV above the given state."]}, "run_times": ["a search for a fragment's layers with the learned potential PET-MAD (96 atoms): 2,036 s on 16 vCPUs (AMD EPYC).", "anneals by molecular dynamics, and relaxations with a learned potential, and not DFT (86 atoms): 77 s on one shared H100.", "relaxations with a learned potential, and not DFT, 2 runs (86 to 91 atoms): 2 s each on one shared H100.", "rev-vdW-DF2 relaxation of a slab in our DFT code, 10 runs (86 to 91 atoms): 74 to 392 s each on 16 vCPUs (AMD EPYC, Intel Xeon).", "rev-vdW-DF2 single point on a slab in our DFT code, with a search for lower electronic states, 6 runs (86 to 91 atoms): 29 to 352 s each on 16 vCPUs (AMD EPYC, Intel Xeon).", "a search for a fragment's poses with the learned potential PET-MAD (77 atoms): 206 s on 16 vCPUs (AMD EPYC).", "a search for a fragment's poses among spectators with the learned potential PET-MAD (91 atoms): 483 s on 16 vCPUs (AMD EPYC).", "a search for spectators' places around a held fragment with the learned potential PET-MAD (91 atoms): 360 s on 16 vCPUs (AMD EPYC).", "r²SCAN+rVV10 single point on a slab in our DFT code, with a search for lower electronic states, 3 runs (86 to 91 atoms): 132 to 218 s each on 16 vCPUs (AMD EPYC, Intel Xeon).", "optB88-vdW single point on a slab in our DFT code, with a search for lower electronic states, 3 runs (86 to 91 atoms): 48 to 72 s each on 16 vCPUs (AMD EPYC).", "RPBE single point on a slab in our DFT code, with a search for lower electronic states, 3 runs (86 to 91 atoms): 45 to 143 s each on 16 vCPUs (AMD EPYC, Intel Xeon).", "rev-vdW-DF2 force constants of an adsorbate by finite differences in our DFT code (91 atoms): 892 s on 16 vCPUs (Intel Xeon)."]}